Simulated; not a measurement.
{"formula": "Ag3SF", "space_group": "R3", "property": "dielectric response", "method": {"name": "r²SCAN perturbation theory, at 0 K", "program": "dft", "known_error": "In our tests against measurements, in r²SCAN, electronic permittivities over 5, in transition metals' compounds, were typically 16% too high (12 crystals), and static ones under 20 in those compounds were 13% off (10, mostly measured at room temperature)."}, "notes": ["In our tests on crystals that have gaps under 1.5 eV and no Pb or Bi, the electronic permittivity was up to 40% off.", "The indices and the reflectance, at normal incidence, hold well below the gap and above the vibrations, and the polarisability is by Clausius and Mossotti's relation. A single permittivity is a mean over directions, and the single index and the reflectance follow from the mean electronic permittivity. The principal indices are listed lowest first, and the birefringence is their spread.", "Tensors have x along a and y in the plane of a and b, and a Born tensor is that of the atom at its site's listed position, with a row for each direction of the field.", "The listed frequencies are harmonic, at Γ and transverse, with each degenerate set given once. Stability away from Γ wasn't calculated.", "The static permittivity is for a cell that keeps its shape, so it leaves out any part from a piezoelectric strain.", "The remaining notes are on the crystal's structure and ground state.", "r²SCAN puts Cu's and Ag's filled d levels too high, so such a compound's gap is typically 0.6 to 1.1 eV too narrow, and can close."], "caution": "Some of these results are doubtful; see the notes after them.", "structure": {"cell": {"a": 6.124, "c": 8.911}, "sites": [["Ag", "9b", 0.0073, 0.2827, 0], ["S", "3a", 0, 0, 0.2002], ["F", "3a", 0, 0, 0.6123]], "relaxed_in": "r²SCAN", "starting_structure": "a calculated one, made by putting other elements into a structure from the Materials Project or the Crystallography Open Database and relaxing it with the learned potential PET-OMat"}, "values": {"static_permittivity": 12.1, "electronic_permittivity": 6.49, "ionic_permittivity": 5.63, "refractive_index": 2.55, "principal_refractive_indices": [2.537, 2.554, 2.554], "birefringence": 0.017, "reflectance_below_the_gap": 0.19, "electronic_polarisability_Å3_per_formula_unit": 14.9, "static_permittivity_tensor": [[10.1, 0, 0], [0, 10.1, 0], [0, 0, 16.1]], "electronic_permittivity_tensor": [[6.52, 0, 0], [0, 6.52, 0], [0, 0, 6.43]], "born_charges_e": [{"site": "Ag", "mean": 1.01, "tensor": [[1.36, 0.04, 0.27], [0.25, 0.91, -0.39], [0.06, -0.34, 0.74]]}, {"site": "S", "mean": -1.3, "tensor": [[-1.37, 0.09, 0], [-0.09, -1.37, 0], [0, 0, -1.17]]}, {"site": "F", "mean": -1.72, "tensor": [[-2.05, 0.23, 0], [-0.23, -2.05, 0], [0, 0, -1.06]]}], "infrared_active_frequencies_cm-1": [52, 58, 62, 76, 132, 226, 290, 291], "permittivity_that_each_adds": [2.59, 0.02, 0.32, 0.4, 0.2, 1.83, 0.1, 0.17], "other_optical_frequencies_cm-1": [], "highest_polar_longitudinal_frequency_cm-1": 303}, "ground_state": {"method": "r²SCAN", "program": "dft", "energy_above_hull_meV_per_atom": 27, "magnetic_order": "none"}, "notes_on_the_results": {"notes": ["The least direct gap is only 0.88 eV in r²SCAN, whose gaps are usually too narrow, so the electronic permittivity and the figures that grow with it may be too large. In our tests r²SCAN's ε∞ was 7% above measurement in GaAs, but 29% in Cu₂O, whose band edge has d states.", "Of the 5.63 that the ions add to the mean permittivity, 2.59 comes from the vibration at 52 cm⁻¹ (kinetic energy 54% F and 46% Ag) and 1.83 from that at 226 cm⁻¹ (48% F, 36% S and 15% Ag). The polar vibrations' mean frequency, weighted by what each adds and taken over inverse squares, is 70 cm⁻¹.", "The lowest optical vibration's kinetic energy is 54% F and 46% Ag, and the highest one's 44% S, 43% F and 13% Ag.", "The remaining notes are on the crystal's structure and ground state.", "The crystal's relaxation moved far from the starting structure.", "Another structure of this formula, one from Alexandria in space group P2_1/c, lies 20 meV per atom below the crystal."]}, "run_times": {"this_property": ["r²SCAN DFPT Γ-point phonons, permittivity and Born charges with their ground state (5 atoms, 250 k-points, further k-points of its own for the field's response): 3.3 min on 4 vCPUs (Intel Xeon Platinum 8175M).", "r²SCAN DFPT Γ-point phonons with their ground state (5 atoms, 896 k-points): 2.0 min on 4 vCPUs (Intel Xeon 6975P-C).", "Together these used 21 vCPU-minutes."]}}